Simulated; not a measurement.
{"material": "amorphous Al₃₈La₃₂Hf₃₀ oxide", "nominal_atomic_percent": {"Al": 14.34, "Hf": 11.32, "La": 12.08, "O": 62.26}, "how_its_cells_were_made": "The learned potential PET-MAD-S 1.6 cooled 6 melts of about 98 atoms (starting temperature 4200 to 4500 K) at 92 to 99 K/ps, with its pressure corrected to DFT's, to 45% of their starting temperature, and then to 300 K in a few ps. VASP, in r²SCAN+rVV10 without spin, then relaxed each glass's atoms and volume at 0 K. Springs kept the hot anions from pairing. So fast a quench leaves more disorder than a real glass has, and the composition may really crystallise or unmix.", "cell": "Number 4 of 6. One cell's values scatter about the glass's.", "atoms_in_the_cell": {"Al": 14, "Hf": 11, "La": 12, "O": 61}, "structure": {"method": "A learned potential's quench, last relaxed in r²SCAN+rVV10 by our DFT code.", "cubic_cell_side_angstrom": 11.058, "positions_angstrom": {"Al": [[6.53, 1.29, 9.5], [3.27, 8.06, 9.22], [5.06, 3.29, 7.54], [5.5, 9.99, 1.91], [2.34, 3.64, 6.36], [7.07, 3.74, 11.0], [1.21, 1.47, 10.56], [7.21, 5.43, 7.18], [5.29, 5.65, 9.58], [1.75, 3.48, 1.87], [10.88, 0.55, 6.14], [2.91, 9.91, 6.72], [3.76, 10.96, 9.49], [9.85, 0.2, 8.96]], "Hf": [[7.4, 1.97, 2.83], [1.96, 6.39, 2.58], [10.09, 7.56, 2.03], [10.81, 7.44, 9.8], [9.05, 8.78, 7.32], [4.06, 8.33, 4.39], [10.74, 0.54, 2.5], [10.9, 3.31, 4.48], [4.59, 1.59, 1.14], [6.05, 8.13, 7.14], [0.75, 9.29, 4.41]], "La": [[8.7, 5.83, 4.49], [6.2, 6.75, 1.88], [7.73, 9.59, 10.65], [8.13, 9.86, 4.12], [3.31, 1.11, 4.32], [1.01, 6.56, 6.46], [2.02, 9.7, 1.17], [7.94, 2.04, 6.26], [4.73, 4.7, 4.52], [9.95, 4.03, 0.79], [2.28, 4.99, 9.96], [10.26, 3.78, 8.3]], "O": [[5.66, 9.03, 3.36], [10.69, 4.94, 5.54], [7.8, 3.44, 1.5], [1.12, 3.12, 0.14], [9.71, 5.62, 2.3], [1.52, 10.96, 3.33], [3.12, 0.07, 7.93], [5.39, 2.52, 2.82], [2.41, 8.49, 3.12], [7.31, 9.45, 6.23], [2.58, 4.99, 1.2], [1.64, 7.38, 8.95], [0.1, 2.52, 2.5], [10.07, 9.49, 9.24], [6.03, 4.32, 6.45], [3.12, 9.47, 10.22], [6.23, 5.28, 11.0], [6.37, 0.44, 1.61], [5.47, 11.03, 9.88], [8.78, 0.57, 2.26], [5.11, 7.2, 5.6], [2.7, 5.22, 5.63], [10.62, 9.46, 2.59], [7.78, 6.94, 6.44], [6.21, 6.34, 8.3], [7.45, 8.68, 8.64], [8.5, 4.3, 7.04], [8.81, 3.09, 4.13], [8.22, 0.66, 9.55], [6.22, 2.06, 7.97], [8.28, 7.81, 2.93], [3.89, 2.81, 6.33], [10.93, 5.45, 10.06], [2.97, 2.29, 2.16], [0.46, 0.33, 0.62], [7.05, 0.94, 4.53], [6.66, 5.41, 3.62], [1.49, 4.17, 7.81], [4.46, 4.24, 8.9], [8.5, 3.73, 9.99], [0.94, 7.37, 0.97], [9.34, 7.78, 0.16], [1.21, 4.57, 3.22], [9.58, 10.96, 7.21], [4.01, 6.72, 10.05], [0.02, 1.42, 9.22], [3.98, 6.53, 3.11], [0.35, 7.2, 3.76], [4.11, 8.63, 7.77], [5.93, 2.43, 10.77], [1.6, 2.56, 5.15], [10.26, 0.2, 4.52], [1.28, 10.64, 6.06], [5.96, 8.78, 0.75], [4.01, 10.18, 5.31], [2.99, 1.13, 10.6], [10.09, 7.12, 7.99], [2.25, 8.4, 5.72], [3.97, 10.84, 1.93], [10.13, 8.69, 5.57], [10.39, 2.25, 6.32]]}}, "density": {"method": "The volume that VASP's r²SCAN+rVV10 gave after the learned potential's quench.", "known_error": "It was 4% from the measured density (root mean square) in 45 oxide glasses and dense films.", "g_per_cm3": 6.12}, "thermal_conductivity": {"method": "Calculated by the harmonic theory of Allen and Feldman, in r²SCAN+rVV10 without spin, by our plane-wave PAW DFT code. That relaxed the cell's atoms again at its volume, to 0.003 eV/Å, and found its force constants by perturbation theory, at 500 eV and Γ. They were interpolated to 4×4×4 wavevectors, with the long-ranged forces of the Born charges. A mode's diffusivity sums its couplings to the others by the heat flux, and we gave that sum's delta function a Gaussian's standard deviation of 1.2 meV, which is four spacings of the lower half of the modes. The modes have Bose–Einstein statistics, and the structure is frozen at every temperature. Anharmonicity, the long free paths of sound waves, any electrons' heat and a film's interfaces are left out.", "known_error": "It usually reads low, and it failed its check on films. For about 55 bulk oxide glasses at room temperature, it gave a median 0.8 of the measured value, and 0.65 to 1.1 for eight in ten. About a quarter of those were measured as diffusivities, which we multiplied by our own heat capacities. For 19 oxide and nitride films the median was 0.8 too, but that range was 0.5 to 1.6, and it predicted the changes between one laboratory's films no better than assuming none. In–Zn and In–Ga–Zn oxides read 0.45 to 0.75, and no oxide of Hf or Zr could be checked. Other temperatures are nearly unchecked, and the cold values can be much lower still, as Si₃N₄'s was at 100 K.", "at_300_k_w_per_m_k": 0.756, "along_x_y_and_z_at_300_k_w_per_m_k": [0.823, 0.73, 0.716], "by_temperature_w_per_m_k": {"100 K": 0.367, "150 K": 0.512, "200 K": 0.621, "250 K": 0.7, "300 K": 0.756, "400 K": 0.827, "500 K": 0.867, "600 K": 0.891}}, "dielectric_response": {"method": "Perturbation theory in r²SCAN+rVV10 by our DFT code, on a shifted 2×2×2 mesh, with the ions' part from the harmonic modes at Γ. One soft mode can dominate that part in a cell.", "known_error": "These weren't themselves checked against measurements. In 356 oxide cells both constants were a median 2% above those of a method in VASP, whose static constant erred by about 25% against measured oxides. That one was 1.6 to 1.8 times too high for five of nine films with much La or Zr, and only 0.4 to 0.6 of the four highest measured constants, those of Nb₂O₅, SrTa₂O₆, LaLuO₃ and a bismuth borate.", "electronic_dielectric_constant": 3.67, "static_dielectric_constant": 16.6, "mean_born_charges_e": {"Al": 2.73, "Hf": 4.68, "La": 4.06, "O": -2.27}}, "run_times": ["r²SCAN+rVV10 relaxation, perturbation theory with a field and Allen–Feldman sums in our DFT code (98 atoms): 661 s on 16 vCPUs (AMD EPYC)."]}